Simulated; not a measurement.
{"material": "MoSSe on PdSe₂", "family": "stacked monolayers of transition-metal dichalcogenides", "design": {"first": "PdSe2", "second": "MoSSe"}, "what": "The band offsets of one monolayer on another. The barrier for an electron is the second sheet's conduction edge less the first's, and for a hole the first's valence edge less the second's. Where a sheet's two faces are of different elements, the one named last faces the other sheet. A polar sheet's free structure may be given either way up. No sheet's stability was tested. Structures are Cartesian, in Å.", "method": "Each free sheet is relaxed in r²SCAN+rVV10 within its structure type, after a rough relaxation in PBEsol. Its band edges against the vacuum are HSE06's, with r²SCAN's shift by spin–orbit coupling. A slightly strained common cell, relaxed in r²SCAN+rVV10, adds the dipole that joining makes. It stands for a twisted or incommensurate stack, on which the spacing and binding depend. The sheets' mixing of states and screening of each other are left out, as are excitons, and an alloy is one ordered cell. All is in VASP, without spin polarisation.", "check_against_measurements": {"summary": "Five measured barriers for electrons, all between dichalcogenides of Mo, W or Pt, were missed by 0.07 eV on average, and the difference between two that share a sheet by 0.13 eV, against 0.29 for predicting no change. Three are differences of excitons' energies that neglect their binding, so are probably too small (Baranowski 2017, Catanzaro 2023, Zhao 2024), one is converted from a valence offset (Li 2021, with Goryca 2019's gaps), and the only one from tunnelling spectra was missed by 0.26 eV (Zhang 2025). No polar sheet, no sheet of Zr, Hf or Pd, and no gap or binding energy was checked.", "properties": {"barrier for electrons": {"bar": "missed, with only five measured junctions and four independent changes, where it asks for six of each (their error in a change was 0.13 eV, against 0.29 for predicting none)", "least_change_taken_as_resolved": "0.3 eV"}}, "failed": {"barrier for holes": "an error in a change of 1.12 eV, against a bar of 0.35 and 1.07 for predicting no change, mostly through three doubtful measurements among nine"}}, "caution": "Some of these results are doubtful; see the notes after them.", "first": {"name": "PdSe2", "formula": "PdSe2", "structure_type": "pentagons, like PdSe₂", "edges_against_the_facing_vacuum_eV": {"r2SCAN": {"valence": -5.602, "conduction": -3.962}, "HSE06": {"valence": -6.01, "conduction": -3.734}, "HSE06_with_spin_orbit_shift": {"valence": -6.001, "conduction": -3.749}}, "edges_in_this_cell's_zone": ["0.42 Å⁻¹ from Γ", "0.58 Å⁻¹ from Γ"], "gap_eV": 2.252, "least_direct_gap_eV": 2.351, "vacuum_rise_from_far_to_facing_side_eV": 0.0, "before_relaxing": {"symbols": ["Pd", "Pd", "Se", "Se", "Se", "Se"], "cell": [[5.7498, 0.0, 0.0], [0.0, 5.8793, 0.0], [0.0, 0.0, 15.3986]], "positions": [[0.0, 0.0, 7.6993], [2.8749, 2.93965, 7.6993], [2.242422, -0.67612, 7.0], [-2.242422, 0.67612, 8.3986], [0.632478, 2.26353, 7.0], [-0.632478, -2.26353, 8.3986]]}, "relaxed": {"symbols": ["Pd", "Pd", "Se", "Se", "Se", "Se"], "cell": [[5.646176, 0.0, 0.0], [0.0, 5.847984, 0.0], [0.0, 0.0, 15.520992]], "positions": [[0.0, 0.0, 7.760496], [2.823088, 2.923992, 7.760496], [2.21653, 5.15414, 7.0], [3.429645, 0.693845, 8.520992], [0.606557, 2.230148, 7.0], [5.039618, 3.617837, 8.520992]]}}, "second": {"name": "MoSSe", "formula": "MoSeS", "structure_type": "trigonal prisms, like MoS₂", "edges_against_the_facing_vacuum_eV": {"r2SCAN": {"valence": -5.475, "conduction": -3.816}, "HSE06": {"valence": -5.696, "conduction": -3.662}, "HSE06_with_spin_orbit_shift": {"valence": -5.606, "conduction": -3.668}}, "edges_in_this_cell's_zone": ["K", "K"], "gap_eV": 1.938, "least_direct_gap_eV": 1.938, "vacuum_rise_from_far_to_facing_side_eV": -0.748, "before_relaxing": {"symbols": ["S", "Mo", "Se"], "cell": [[3.1571, 0.0, 0.0], [-1.57855, 2.734129, 0.0], [0.0, 0.0, 17.374148]], "positions": [[-0.0, 1.822753, 7.0], [0.0, 0.0, 8.576602], [-0.0, 1.822753, 10.374148]]}, "relaxed": {"symbols": ["S", "Mo", "Se"], "cell": [[3.239897, 0.0, 0.0], [-1.619949, 2.805833, 0.0], [0.0, 0.0, 17.215508]], "positions": [[-0.0, 1.870555, 7.0], [-0.0, 0.0, 8.522285], [-0.0, 1.870555, 10.215508]]}}, "alignment": "type II, with electrons in PdSe₂ and holes in MoSSe, 1.89 eV apart", "barriers_from_first_into_second_eV": {"electron": 0.049, "hole": -0.363}, "stack": {"principal_strains": [[0.0217, -0.005], [0.0051, -0.0204]], "spacing_A": 3.381, "rigid_binding_meV_per_A2": 16.06, "rise_of_second_sheet_by_the_dipole_eV": -0.032, "before_relaxing": {"symbols": ["Pd", "Pd", "Se", "Se", "Se", "Se", "Pd", "Pd", "Se", "Se", "Se", "Se", "Pd", "Pd", "Se", "Se", "Se", "Se", "Pd", "Pd", "Se", "Se", "Se", "Se", "S", "Mo", "Se", "S", "Mo", "Se", "S", "Mo", "Se", "S", "Mo", "Se", "S", "Mo", "Se", "S", "Mo", "Se", "S", "Mo", "Se", "S", "Mo", "Se", "S", "Mo", "Se", "S", "Mo", "Se", "S", "Mo", "Se", "S", "Mo", "Se", "S", "Mo", "Se", "S", "Mo", "Se", "S", "Mo", "Se"], "cell": [[11.488631, 0.0, 0.0], [0.22842, 11.686562, 0.0], [0.0, 0.0, 22.0125]], "positions": [[0.0, 0.0, 7.760496], [2.929263, 2.92164, 7.760496], [2.355716, 5.149995, 7.0], [3.502808, 0.693287, 8.520992], [0.660654, 2.228354, 7.0], [5.19787, 3.614927, 8.520992], [0.11421, 5.843281, 7.760496], [3.043473, 8.764921, 7.760496], [2.469926, 10.993276, 7.0], [3.617018, 6.536568, 8.520992], [0.774864, 8.071635, 7.0], [5.31208, 9.458208, 8.520992], [5.744316, 0.0, 7.760496], [8.673579, 2.92164, 7.760496], [8.100032, 5.149995, 7.0], [9.247124, 0.693287, 8.520992], [6.40497, 2.228354, 7.0], [10.942186, 3.614927, 8.520992], [5.858526, 5.843281, 7.760496], [8.787788, 8.764921, 7.760496], [8.214242, 10.993276, 7.0], [9.361334, 6.536568, 8.520992], [6.51918, 8.071635, 7.0], [11.056396, 9.458208, 8.520992], [9.898336, 7.441639, 15.0125], [11.200231, 8.740145, 13.490215], [9.898336, 7.441639, 11.796992], [9.071515, 4.325222, 15.0125], [10.37341, 5.623729, 13.490215], [9.071515, 4.325222, 11.796992], [8.244695, 1.208806, 15.0125], [9.546589, 2.507312, 13.490215], [8.244695, 1.208806, 11.796992], [7.646294, 9.778951, 15.0125], [8.948188, 11.077458, 13.490215], [7.646294, 9.778951, 11.796992], [6.819473, 6.662535, 15.0125], [8.121368, 7.961041, 13.490215], [6.819473, 6.662535, 11.796992], [5.992652, 3.546118, 15.0125], [7.294547, 4.844625, 13.490215], [5.992652, 3.546118, 11.796992], [5.165832, 0.429702, 15.0125], [6.467726, 1.728208, 13.490215], [5.165832, 0.429702, 11.796992], [4.567431, 8.999847, 15.0125], [5.869325, 10.298354, 13.490215], [4.567431, 8.999847, 11.796992], [3.74061, 5.883431, 15.0125], [5.042504, 7.181937, 13.490215], [3.74061, 5.883431, 11.796992], [2.913789, 2.767014, 15.0125], [4.215684, 4.065521, 13.490215], [2.913789, 2.767014, 11.796992], [2.315388, 11.33716, 15.0125], [3.388863, 0.949104, 13.490215], [2.315388, 11.33716, 11.796992], [1.488568, 8.220743, 15.0125], [2.790462, 9.51925, 13.490215], [1.488568, 8.220743, 11.796992], [0.661747, 5.104327, 15.0125], [1.963641, 6.402833, 13.490215], [0.661747, 5.104327, 11.796992], [11.323558, 1.98791, 15.0125], [1.136821, 3.286417, 13.490215], [11.323558, 1.98791, 11.796992], [10.725157, 10.558056, 15.0125], [0.31, 0.17, 13.490215], [10.725157, 10.558056, 11.796992]]}, "relaxed": {"symbols": ["Pd", "Pd", "Se", "Se", "Se", "Se", "Pd", "Pd", "Se", "Se", "Se", "Se", "Pd", "Pd", "Se", "Se", "Se", "Se", "Pd", "Pd", "Se", "Se", "Se", "Se", "S", "Mo", "Se", "S", "Mo", "Se", "S", "Mo", "Se", "S", "Mo", "Se", "S", "Mo", "Se", "S", "Mo", "Se", "S", "Mo", "Se", "S", "Mo", "Se", "S", "Mo", "Se", "S", "Mo", "Se", "S", "Mo", "Se", "S", "Mo", "Se", "S", "Mo", "Se", "S", "Mo", "Se", "S", "Mo", "Se"], "cell": [[11.488631, 0.0, 0.0], [0.22842, 11.686562, 0.0], [0.0, 0.0, 22.109702]], "positions": [[0.00553, 0.000394, 7.769764], [2.921238, 2.92541, 7.763096], [2.334971, 5.151548, 7.0], [3.516834, 0.690215, 8.494876], [0.683229, 2.2226, 7.024063], [5.163232, 3.620209, 8.467398], [0.116738, 5.846923, 7.769937], [3.042294, 8.772936, 7.762746], [2.456362, 10.999968, 7.015048], [3.622097, 6.539301, 8.473211], [0.802589, 8.06619, 7.016806], [5.29906, 9.462656, 8.478511], [5.752564, 0.004725, 7.76679], [8.668727, 2.922521, 7.772157], [8.085041, 5.149997, 7.008811], [9.263928, 0.681683, 8.491255], [6.436038, 2.221428, 7.01691], [10.916265, 3.620578, 8.492393], [5.862248, 5.848341, 7.764259], [8.786329, 8.765177, 7.773047], [8.2024, 10.99269, 7.008205], [9.363904, 6.524342, 8.503367], [6.55347, 8.065163, 7.012166], [11.040091, 9.453652, 8.497619], [9.897954, 7.438092, 15.096206], [11.203553, 8.748144, 13.570577], [9.904076, 7.446656, 11.870179], [9.075251, 4.324492, 15.099917], [10.375359, 5.628567, 13.564521], [9.069326, 4.320658, 11.861526], [8.246645, 1.205827, 15.105979], [9.547673, 2.513382, 13.570852], [8.235531, 1.212312, 11.877633], [7.644219, 9.773214, 15.09744], [8.944954, 11.083943, 13.571676], [7.647023, 9.778559, 11.855788], [6.823126, 6.663128, 15.102406], [8.120642, 7.967626, 13.563891], [6.816928, 6.659059, 11.857248], [5.995493, 3.546473, 15.109702], [7.298852, 4.854822, 13.574996], [6.00091, 3.543749, 11.887522], [5.160837, 0.4224, 15.100527], [6.466897, 1.733357, 13.582279], [5.169976, 0.429861, 11.863464], [4.567305, 8.997627, 15.10271], [5.869908, 10.303138, 13.566768], [4.556854, 8.993939, 11.880569], [3.738832, 5.879437, 15.106185], [5.045822, 7.185345, 13.576306], [3.74527, 5.872333, 11.887358], [2.909606, 2.76056, 15.09909], [4.217253, 4.06582, 13.579475], [2.914569, 2.766013, 11.860658], [2.31683, 11.338048, 15.103335], [3.387692, 0.952903, 13.564181], [2.308508, 11.32948, 11.86589], [1.486285, 8.216044, 15.105368], [2.785496, 9.524056, 13.576678], [1.489998, 8.218642, 11.861465], [0.660035, 5.099498, 15.099295], [1.962354, 6.408962, 13.572999], [0.664475, 5.105574, 11.860752], [11.324661, 1.986809, 15.10171], [1.136284, 3.291807, 13.565002], [11.322838, 1.977743, 11.866066], [10.723443, 10.555023, 15.102772], [0.310415, 0.176053, 13.575758], [10.721866, 10.563223, 11.873508]]}}, "notes_on_the_results": {"warnings": ["One barrier is too near zero for this method to settle the type of alignment."]}, "run_times": ["r²SCAN+rVV10 relaxation of a free sheet in VASP, on 6×6 k-points (6 atoms): 1,271 s on 16 vCPUs (Intel Xeon).", "r²SCAN and HSE06 bands of a free sheet in VASP, on 8×8 k-points (6 atoms): 266 s on 16 vCPUs (AMD EPYC).", "r²SCAN bands of a free sheet with spin–orbit coupling in VASP, on 16×16 k-points (6 atoms): 505 s on 16 vCPUs (AMD EPYC).", "r²SCAN+rVV10 relaxation of a free sheet in VASP, on 10×10 k-points (3 atoms): 259 s on 16 vCPUs (AMD EPYC).", "r²SCAN and HSE06 bands of a free sheet in VASP, on 18×18 k-points (3 atoms): 279 s on 16 vCPUs (Intel Xeon).", "r²SCAN bands of a free sheet with spin–orbit coupling in VASP, on 36×36 k-points (3 atoms): 435 s on 16 vCPUs (Intel Xeon).", "r²SCAN+rVV10 search for the stack's spacing in VASP, on 2×2 k-points (69 atoms): 771 s on 60 vCPUs (Intel Xeon).", "r²SCAN+rVV10 relaxation of the stack in VASP, on 2×2 k-points (69 atoms): 834 s on 60 vCPUs (Intel Xeon).", "r²SCAN+rVV10 energy and dipole of the stack in VASP, on 2×2 k-points (69 atoms): 489 s on 60 vCPUs (AMD EPYC).", "r²SCAN+rVV10 energy and dipole of the stack's lower sheet in VASP, on 2×2 k-points (24 atoms): 174 s on 60 vCPUs (AMD EPYC).", "r²SCAN+rVV10 energy and dipole of the stack's upper sheet in VASP, on 2×2 k-points (45 atoms): 281 s on 60 vCPUs (Intel Xeon)."]}